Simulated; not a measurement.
{"property": "capture of carriers at a defect's level", "host": "hafnon, HfSiO₄", "formula": "HfSiO4", "space_group": "I4_1/amd", "defect": "Ge on a site of Hf", "symbol": "Ge_Hf", "level": "(-1/-2)", "series": ["Capture at the levels of Ge_Hf in hafnon, HfSiO₄", "Capture at the (-1/-2) level of Ge_Hf in hafnon, HfSiO₄, alone and with a neighbouring defect", "Capture at the (-1/-2) level of defects on a site of Hf in hafnon, HfSiO₄", "Capture at the (-1/-2) level of Ge on a cation's site, in several hosts"], "method": "Every value is calculated by DFT, and not measured, in our plane-wave PAW DFT code. Each is under its method's name: the screened hybrid HSE06; DD-r²SCAN, which is r²SCAN with a share of 1/ε∞ = 0.269 of unscreened exact exchange; the middle-range hybrid HISS; or plain r²SCAN, whose gap is too narrow. The cell has 180 sites, on r²SCAN's lattice, with one mean-value k-point and smooth cutoffs centred on 510 eV (HSE06 and HISS) and 540 eV (DD-r²SCAN and r²SCAN). Each charge's start came from a search of many sites, shapes and spins in r²SCAN and HSE06. HSE06 relaxed those starts. To find two states that a downhill path joins, one charge's structure is then given the other charge and relaxed. Each method relaxed both states at those spins, and followed each along the line through the minima, with closed shells kept unpolarised. Lower electronic states were searched for at both minima's structures, and not at the other points. The points take a looser SCF tolerance than the default, which moved a test's energy by under 0.2 meV. Where the carrier leaves its orbital on the defect, the difference of the two curves is extended as a straight line. Levels have Kumagai and Oba's correction (Phys. Rev. B 89, 195205), and count from that method's own band edges. The ions beyond the cell are added, as a second vibration that a point charge displaces, to the relaxation energies, Huang–Rhys factors, light, barriers and cross-sections. Cross-sections follow Alkauskas, Yan and Van de Walle (Phys. Rev. B 90, 075202), on each method's anharmonic curves. All take HSE06's electron–phonon coupling with the bands within 26 meV of the edge, uncorrected for the cell's charge, and a point charge's Sommerfeld factor at HSE06's harmonic mean mass. That analysis is by our own code. There is no spin–orbit coupling, dispersion term, vibrational entropy or narrowing of the gap by vibrations.", "lab_check": {"result": "This kind missed most of the marks that were set before it was compared with measurements. Only its levels passed. The figures are HSE06's, mostly for Si, Ge and GaN, and no gate oxide or silicon nitride was checked.", "levels": "Passed in HSE06 and DD-r²SCAN, and missed in the other two. 55 of 57 were found, and missed by 0.13 eV on average (10% of the gap), and by up to 0.67. DD-r²SCAN's missed by 0.13, HISS's by 0.18 and r²SCAN's by 0.28. Differences within a host missed by 0.14 eV, which is 90% of their mean size, though those over 0.2 eV had the right sign in 93% of pairs. The only three in oxides (Ga₂O₃ and ZnO) were all about 0.4 eV too shallow (34 to 71% of their depth). HSE06's gaps of GaN and AlN are 8% too narrow, and the other hybrids' 5 to 16% too wide. Oxides' gaps may be further off.", "relaxation_energies": "Missed. 20 were too large by 0.17 eV on average (53% of the measured mean), as an offset and not a factor, and the other hybrids' were larger still. In GaN about 0.07 eV of that comes from how the measured ones are defined. Changes within a host were good to 28%, and those over 0.1 eV had the right sign in 96% of pairs. Ten phonon energies were 37% too low, largely as they leave out the ions beyond the cell.", "light": "Missed. All 16 energies were too low, by 0.45 eV on average (17%; DD-r²SCAN's missed by 12% and HISS's by 11%) and by up to 1.3 in ZnO, though changes over 0.2 eV within a host all had the right sign. Ten widths in GaN were within 11% on average, but their order was unreliable.", "cross_sections": "Missed badly. 30 of 44 got a value. The 16 that release under three times their relaxation energy were off by a median factor of 10, and by up to 10⁵. The other 14 were off by a median factor of about 6,000, and by up to 10¹⁰ or more, nearly all too low, as were all 7 at attractive centres.", "barriers": "Missed. The cross-sections' own had a value for only 11, which missed by 0.02 eV on average, or as much as their size. Of the 16 classical barriers on the curves, 8 were under 0.1 eV, and the rest were 0.12 to 2.3 eV. So a high barrier or a small cross-section here doesn't show that the real capture is slow."}, "known_error": "A random sample, of 69 levels of 25 defects, was repeated in HSE06 in a cell about twice as large, at one k-point. In gaps over 2 eV the levels moved by 0.3% of the gap on average, the relaxation energies by 1.5% of their mean and the barriers by 5% of theirs. In narrower gaps those were 1.3%, 7% and 27%, the last mostly in a few cases. Cross-sections typically moved under twofold, but at worst by over 10⁵ (in Ge). By the later, fuller set of those repeats, about one in nine distances between the minima, and one in seven Huang–Rhys factors, moved by 10% or more. Searching 26 crossings in all coordinates changed their barriers by about 20% of their mean, and lowered 5 by over 0.1 eV. In a small cell, VASP's HSE06 repeated 172 sums of the two relaxation energies to 0.3% of their mean in the wider gaps, and to 0.5% in the narrower. In one more it ended in another electronic state, and was 55% higher. A barrier that rests on an extended curve is rough. Searching 47 defects again, with three times the random moves, found a state that was over 0.1 eV lower at 5 of their 154 stable charges (3%), all in oxides.", "definitions": "Q is the mass-weighted distance along the straight line from the higher charge's minimum (x = 0) to the lower's (x = 1). A charge's relaxation energy is its energy at the other's structure above its own minimum. Its phonon energy is from the cell's curvature along Q about that minimum, and its Huang–Rhys factor counts the phonons in its relaxation. A barrier on the curves is the least classical energy at which the two states meet, with the carrier at its band's edge. Tunnelling or a crossing off the line can make a real activation energy far lower, and a repulsive centre's field adds to it. Marcus's is (released − λ)²/4λ, for the mean relaxation energy λ, where the two are within twofold. A capture is inverted if it releases more than the final charge's relaxation energy. Light's energies are vertical ones, between the level and that band's edge. They're given where they lie in the gap and both charges keep the carrier on the defect, and don't show that it glows. A width is at half height, for a Gaussian. It takes one vibration along the line for all those in the cell, and so is narrower than they would give wherever soft and stiff ones both take part. A cross-section is for direct capture by many phonons alone, into one final structure, and is the coefficient over √(3kT/m), with the density-of-states mass. It leaves out capture through excited or hydrogen-like states, other vibrations, Auger capture and light, so a real one can be far larger. The carrier is taken to be in its band, though many oxides trap holes by themselves. A host's atom between the sites, with an empty site beside it, has sometimes just swung aside by about 1 Å, with its bonds whole. A small v is a vacancy.", "notes_with_values_in_HSE06_unless_they_name_another_method": ["Some of these results are doubtful; see the notes after them."], "band_gap_eV": {"HSE06": 7.24, "DD-r²SCAN": 8.59, "HISS": 8.21, "r²SCAN": 5.99}, "level_above_valence_band_eV": {"HSE06": 3.86, "DD-r²SCAN": 4.72, "HISS": 4.48, "r²SCAN": 3.17}, "distance_between_the_minima_u½Å": {"HSE06": 3.13, "DD-r²SCAN": 3.78, "HISS": 3.61, "r²SCAN": 3.07}, "longest_move_of_an_atom_Å": {"HSE06": 0.24, "DD-r²SCAN": 0.32, "HISS": 0.29, "r²SCAN": 0.23}, "part_of_each_relaxation_energy_from_ions_beyond_the_cell_eV": 0.31, "states": [{"charge": -1, "net_spin_μB": 1, "structure_in_HSE06": "One Ge lies on an 8-fold site of Hf, with 8 O at 2.07 to 2.64 Å.", "relaxation_energy_eV": {"HSE06": 1.27, "DD-r²SCAN": 1.47, "HISS": 1.46, "r²SCAN": 1.19}, "phonon_energy_meV": {"HSE06": 33, "DD-r²SCAN": 34, "HISS": 34, "r²SCAN": 33}, "Huang_Rhys_factor": {"HSE06": 32.0, "DD-r²SCAN": 37.0, "HISS": 37.0, "r²SCAN": 30.0}}, {"charge": -2, "net_spin_μB": 0, "structure_in_HSE06": "One Ge lies on an 8-fold site of Hf, with 8 O at 2.24 to 2.45 Å.", "relaxation_energy_eV": {"HSE06": 1.52, "DD-r²SCAN": 1.7, "HISS": 1.74, "r²SCAN": 1.42}, "phonon_energy_meV": {"HSE06": 30, "DD-r²SCAN": 25, "HISS": 27, "r²SCAN": 29}, "Huang_Rhys_factor": {"HSE06": 44.0, "DD-r²SCAN": 58.0, "HISS": 55.0, "r²SCAN": 41.0}}], "electron_capture": {"reaction": "Ge_Hf(-1) + e⁻ → Ge_Hf(-2)", "centre": "repulsive", "energy_released_eV": {"HSE06": 3.38, "DD-r²SCAN": 3.87, "HISS": 3.73, "r²SCAN": 2.82}, "Marcus's_barrier_eV": {"HSE06": 0.71, "DD-r²SCAN": 0.82, "HISS": 0.71, "r²SCAN": 0.44}, "emitted_light_eV": {"HSE06": 1.86, "DD-r²SCAN": 2.16, "HISS": 1.99, "r²SCAN": 1.4}, "its_width_at_0_K_eV": {"HSE06": 0.64, "DD-r²SCAN": 0.64, "HISS": 0.66, "r²SCAN": 0.62}, "absorbed_light_that_frees_the_carrier_eV": {"HSE06": 4.65, "DD-r²SCAN": 5.33, "HISS": 5.19, "r²SCAN": 4.01}, "doubts_on_the_cross_section": "A point charge overstates the repulsion of so heavy or weakly screened a carrier.", "direct_multiphonon_cross_section_at_300_K_cm²": {"HSE06": "under 1e-24", "DD-r²SCAN": "under 1e-24", "HISS": "under 1e-24", "r²SCAN": 1.5e-23}, "in_HSE06": {"coupling_eV_per_u½Å": 0.0032, "coupling_taken_at": "Ge_Hf(-2)", "Sommerfeld_factor_at_300_K": 8.7e-05}}, "hole_capture": {"reaction": "Ge_Hf(-2) + h⁺ → Ge_Hf(-1)", "centre": "attractive", "energy_released_eV": {"HSE06": 3.86, "DD-r²SCAN": 4.72, "HISS": 4.48, "r²SCAN": 3.17}, "barrier_on_the_curves_eV": {"DD-r²SCAN": "not found, as the level stops moving", "HISS": "over 2.5"}, "Marcus's_barrier_eV": {"HSE06": 1.1, "DD-r²SCAN": 1.55, "HISS": 1.3, "r²SCAN": 0.67}, "emitted_light_eV": {"HSE06": 2.59, "DD-r²SCAN": 3.25, "HISS": 3.02, "r²SCAN": 1.98}, "its_width_at_0_K_eV": {"HSE06": 0.53, "DD-r²SCAN": 0.52, "HISS": 0.53, "r²SCAN": 0.51}, "absorbed_light_that_frees_the_carrier_eV": {"HSE06": 5.38, "DD-r²SCAN": 6.42, "HISS": 6.22, "r²SCAN": 4.59}, "doubts_on_the_cross_section": "In HSE06 the capture releases over three times its relaxation energy, where one vibration gives far too little, and other routes usually take over. The coupling along the line is very weak, as it is where symmetry forbids it, so other vibrations, or a band just past the edge, may carry the capture. An attractive centre often captures much faster through its hydrogen-like states.", "direct_multiphonon_cross_section_at_300_K_cm²": {"HSE06": "under 1e-24", "HISS": "under 1e-24", "r²SCAN": "under 1e-24"}, "in_HSE06": {"coupling_eV_per_u½Å": 0.0005, "coupling_taken_at": "Ge_Hf(-1)", "Sommerfeld_factor_at_300_K": 42.0}}, "agreement_between_methods": {"the_level_lies": {"in the gap's upper half": "HSE06, DD-r²SCAN, HISS and r²SCAN"}, "the_lower_barrier_on_the_curves_is": {"the electron's": "HSE06, HISS and r²SCAN"}, "the_electron's_capture_is": {"inverted": "HSE06, DD-r²SCAN, HISS and r²SCAN"}, "the_hole's_capture_is": {"inverted": "HSE06, DD-r²SCAN, HISS and r²SCAN"}, "range_of_λ_among_the_hybrids_as_percent_of_its_mean": 13}, "atoms_in_HSE06": {"orbital_that_takes_the_carrier": "By Löwdin's projections at x = 0.5 and one k-point, which can make like atoms differ, it has 49% on Ge1 (mostly s), 7% on O2 (mostly p), 7% on O1 (mostly p), 7% on O5 (mostly p) and 7% on O6 (mostly p), and 1% on the half of the atoms that is furthest from the defect.", "bonds_and_near_distances_that_change_most_Å_from_-1_to_-2": ["O3–Ge1 2.102 → 2.453", "O4–Ge1 2.107 → 2.454", "O2–Ge1 2.066 → 2.238", "O1–Ge1 2.065 → 2.236", "Hf1–O1 2.236 → 2.122", "Hf2–O2 2.235 → 2.122"], "columns": "atom | place at x = 0, in Å from the defect's middle | move to x = 1, in Å | moments at x = 0 and 1, in μB | Bader charges likewise", "nearest_atoms": ["Ge1 | 0.00 0.00 0.00 | 0.00 0.00 -0.24 | 0.43 0.00 | 2.03 1.53", "O1 | -2.06 0.00 0.17 | -0.15 0.00 -0.04 | 0.08 0.00 | -1.51 -1.54", "O2 | 2.06 0.00 0.17 | 0.15 0.01 -0.04 | 0.08 0.00 | -1.51 -1.54", "O3 | 0.00 -1.21 1.72 | 0.00 -0.09 0.13 | 0.04 0.00 | -1.52 -1.54", "O4 | 0.00 1.22 1.72 | 0.00 0.08 0.13 | 0.04 0.00 | -1.52 -1.54", "O5 | 0.00 -2.10 -0.59 | 0.00 -0.10 -0.01 | 0.08 0.00 | -1.51 -1.54", "O6 | 0.00 2.11 -0.59 | 0.00 0.10 -0.01 | 0.08 0.00 | -1.51 -1.54", "O7 | -1.29 0.00 -2.30 | 0.00 0.00 -0.02 | 0.03 0.00 | -1.53 -1.54", "O8 | 1.29 0.00 -2.30 | 0.00 0.00 -0.02 | 0.03 0.00 | -1.53 -1.54", "Hf1 | -3.23 0.00 -1.74 | -0.02 0.00 0.02 | 0.00 0.00 | 2.85 2.84", "Hf2 | 3.23 0.00 -1.74 | 0.02 0.00 0.02 | 0.00 0.00 | 2.85 2.84"]}, "curves_in_HSE06": {"columns": "x | Q in u½Å | the cell's energy in eV above its own minimum, of Ge_Hf(-1) | of Ge_Hf(-2). Brackets mark a point that the curve leaves out, as one charge's electrons are changing their state there or before it, and a dash one that wasn't obtained.", "points": ["-1.14 | -3.56 | 2.652 | (6.635)", "-0.89 | -2.78 | 1.446 | 5.036", "-0.63 | -1.96 | 0.641 | 3.580", "-0.35 | -1.10 | 0.181 | 2.352", "0.00 | 0.00 | 0.000 | 1.210", "0.25 | 0.78 | 0.074 | 0.653", "0.50 | 1.56 | 0.274 | 0.280", "0.75 | 2.35 | 0.576 | 0.068", "1.00 | 3.13 | 0.965 | 0.000", "1.36 | 4.25 | 1.652 | 0.129", "1.78 | 5.56 | 2.643 | 0.588", "2.21 | 6.91 | 3.881 | 1.395", "2.66 | 8.33 | 5.425 | 2.604"]}, "host_crystal": {"primitive_cell_Å": ["3.2906 3.2906 2.9854", "-3.2906 -3.2906 2.9854", "3.2906 -3.2906 -2.9854"], "supercell_matrix": [[3, 1, 1], [-1, 0, 2], [-2, -3, -2]], "nearest_image_Å": 13.7, "means_over_directions_in_r²SCAN": {"optical_permittivity": 3.72, "static_permittivity": 11.6, "mean_longitudinal_optical_phonon_meV": 95}, "masses_of_one_band_and_valley_in_HSE06": {"electron": {"density_of_states": 6.1, "harmonic_mean": 2.6}, "hole": {"density_of_states": 3.6, "harmonic_mean": 2.3}}}, "notes_on_the_results": {"notes_with_values_in_HSE06_unless_they_name_another_method": ["Ge_Hf(-1) is never the lowest charge (a negative U), by at least 0.09 eV: 0 and -2 are equal at 3.96 eV from the valence band's edge.", "In DD-r²SCAN the level stops moving along the line before it reaches the valence band. An excited state, which an extended curve may follow, or other motions could still take it there, so this doesn't show that holes are captured slowly."]}, "run_times": ["HSE06 relaxation and search for lower electronic states in our DFT code, 3 runs (180 atoms): 28 to 38 s each on one H100.", "HSE06 in our DFT code: both charges' relaxations, the points of both curves, and the searches for lower electronic states (180 atoms): 240 s on one H100.", "HSE06 relaxation of the perfect supercell, and band edges in the primitive cell, in our DFT code (180 atoms): 23 s on one H200.", "HSE06 electron–phonon couplings with the band edges in our DFT code (180 atoms): 257 s on one H100.", "DD-r²SCAN in our DFT code: both charges' relaxations, the points of both curves, and the searches for lower electronic states (180 atoms): 299 s on one H100.", "DD-r²SCAN relaxation of the perfect supercell, and band edges in the primitive cell, in our DFT code (180 atoms): 21 s on one H200.", "HISS in our DFT code: both charges' relaxations, the points of both curves, and the searches for lower electronic states (180 atoms): 303 s on one H100.", "HISS relaxation of the perfect supercell, and band edges in the primitive cell, in our DFT code (180 atoms): 57 s on one H200.", "r²SCAN in our DFT code: both charges' relaxations, the points of both curves, and the searches for lower electronic states (180 atoms): 1,207 s on 32 vCPUs (AMD EPYC 9755).", "r²SCAN relaxation of the perfect supercell, and band edges in the primitive cell, in our DFT code (180 atoms): 29 s on 32 vCPUs (AMD EPYC)."]}